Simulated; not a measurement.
{"formula": "MgFe2P2", "space_group": "I4/mmm", "property": "altermagnetism and spin splitting", "method": {"name": "r²SCAN", "program": "dft", "known_error": "Its classing of a given order agreed with a second analysis for all 137 antiferromagnets in our tests, so it is as sure as the calculated order and structure."}, "notes": ["In the calculated order, spins are opposed in half of the Fe–Fe pairs at 2.67 Å and in all at 3.78 Å. The real crystal's pattern can be another.", "The remaining notes are on the crystal's structure and ground state.", "r²SCAN puts the magnetic metals Cr, Fe and Co too low in energy beside many of their compounds, so one that has been made can seem unstable, most of all where that element is among its competing phases.", "In square sheets of Fe in tetrahedra, r²SCAN gives moments that are too large, and often a gap. Real crystals with such sheets are mostly metals, with smaller moments or, as in FeSe and LiFeAs, no magnetic order.", "r²SCAN can give a metal moments that are too large, or that the real one lacks, and can choose the wrong order."], "caution": "The crystal's structure or ground state is in some doubt; see the notes after the results.", "structure": {"cell": {"a": 3.775, "c": 9.051}, "sites": [["Mg", "2a", 0, 0, 0], ["Fe", "4d", 0, 0.5, 0.25], ["P", "4e", 0, 0, 0.3754]], "relaxed_in": "r²SCAN", "starting_structure": "a calculated one from the Alexandria database"}, "values": {"is_altermagnet": false, "largest_spin_moment_within_a_sphere_μB": 1.04}, "ground_state": {"method": "r²SCAN", "program": "dft", "energy_above_hull_meV_per_atom": 76, "magnetic_order": "antiferromagnetic"}, "notes_on_the_results": {"notes": ["It isn't an altermagnet, since a translation takes one spin's atoms to the other's, which makes the two spins' bands the same at every k-point. None of the orders that were searched is one.", "The remaining notes are on the crystal's structure and ground state.", "In its magnetic order, a distortion strains the crystal by up to 1.3%, which is averaged out in the structure that is given."]}}